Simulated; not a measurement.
{"formula": "Al2SiO4(OH)2", "space_group": "Pnma", "property": "relaxed structure and ground state", "method": {"name": "r²SCAN+rVV10", "program": "dft", "in_general": "The crystal is relaxed with density functional theory in a plane-wave PAW code, using r²SCAN+rVV10, with spin. That is r²SCAN, a meta-GGA functional, with the nonlocal rVV10 term for dispersion forces. DFT starts from a learned potential's guess (PET-MAD or PET-OMat) where that lies near the starting structure, and from the starting structure too where the guess goes far. A few collinear magnetic orders are tried wherever a moment survives, and the relaxation keeps the starting symmetry unless such an order lowers it. All this is at 0 K, for perfectly ordered crystals, without zero-point energy, spin–orbit coupling or a Hubbard U.", "caveats": ["The real crystal has each H in one of two places at random. This is an ordered model of it."]}, "structure": {"cell": {"a": 8.943, "b": 8.502, "c": 4.656}, "sites": [["Al", "8d", 0.1298, 0.0806, 0.0955], ["H", "8d", 0.2221, 0.1363, 0.5544], ["Si", "4c", 0.439, 0.25, 0.8992], ["O", "4c", 0.0291, 0.25, 0.2936], ["O", "4c", 0.2539, 0.25, 0.9303], ["O", "8d", 0.0074, 0.5946, 0.2139], ["O", "8d", 0.248, 0.5633, 0.9074]], "relaxed_in": "r²SCAN+rVV10", "starting_structure": "a calculated one from the Open Quantum Materials Database", "before_relaxation": {"space_group": "Pnma", "cell": {"a": 8.948, "b": 8.479, "c": 4.662}, "sites": [["Al", "8d", 0.1298, 0.0802, 0.0974], ["H", "8d", 0.2211, 0.1383, 0.5615], ["Si", "4c", 0.4392, 0.25, 0.9004], ["O", "4c", 0.0276, 0.25, 0.2897], ["O", "4c", 0.2531, 0.25, 0.9283], ["O", "8d", 0.0061, 0.5933, 0.2162], ["O", "8d", 0.2482, 0.5652, 0.9115]]}}, "values": {"volume_Å3_per_atom": 8.05, "density_g_per_cm3": 3.38, "formation_energy_eV_per_atom": -2.665, "cohesive_energy_eV_per_atom": 5.76, "band_gap_eV": 6.34, "least_direct_gap_eV": 6.34, "magnetic_order": "none"}, "notes_on_the_results": {"notes": ["Relaxed Al₂SiO₄(OH)₂: space group Pnma, 44 atoms in the primitive cell, 8.05 Å³ per atom, 3.38 g/cm³", "Neighbours: Al has 6 O at 1.82 to 1.97 Å [AlO₆ octahedron, angles 84 to 100°]. H has 1 O at 0.96 Å, and faces 1 O at 2.02 Å (O–H···O 152°). Si has 4 O (1 at 1.64, 2 at 1.65 and 1 at 1.66 Å) [SiO₄ tetrahedron, angles 107 to 114°]. O1, O2 and O3 have 1 Si at 1.64 to 1.66 Å and 2 Al at 1.90 to 1.97 Å. O4 has 1 H at 0.96 Å and 2 Al at 1.82 and 1.84 Å (Al–O–Al 141°). The shortest Al–Al distance is 2.84 Å and Al–Si 3.21 Å.", "Formation energy: −2.665 eV per atom, from fcc Al (space group Fm-3m), H₂ molecules, Si (space group Fd-3m) and O₂ molecules.", "Magnetism: no moments survive from a start with parallel spins.", "Band gap (r²SCAN+rVV10): 6.34 eV, direct, at Γ."]}, "run_times": {"this_calculation": ["The learned potential PET-MAD, first guess at the structure, which DFT may not use (44 atoms): 22 s on 4 vCPUs (AMD EPYC).", "r²SCAN+rVV10 single point, 2 runs (44 atoms): 7 s (108 k-points) and 21 s (24 k-points, spin-polarised) on 16 vCPUs.", "r²SCAN+rVV10 relaxation (44 atoms, 24 k-points, 6 steps): 13 s on 16 vCPUs (AMD EPYC).", "r²SCAN+rVV10 single point with band energies, 2 runs (44 atoms, 24 k-points): 5 s (bands at 10 k-points) and 10 s (bands at 52 k-points) on 16 vCPUs (AMD EPYC).", "Together these used 16 vCPU-minutes."]}}